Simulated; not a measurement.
{"fragment": "AlH(CH3)", "formula": "AlCH4", "face": "Al₃Sc(111)", "about": "Part of a network of reactions for the thermal atomic layer deposition of Al3Sc on itself. The slab was cut from the crystal at rev-vdW-DF2's lattice (a = 4.094 Å), and is 7.3 Å thick, with its lowest 50% of atoms held and Al and Sc outermost. In rev-vdW-DF2 it had the lowest surface energy of 9 endings of 5 low-index faces that aren't polar, each in its smallest cell, at chemical potentials midway between those of the film's equilibria with its two neighbouring solids. In rev-vdW-DF2's tests of this slab with Cl, CO and an adatom, a finer k-mesh than the energies' moved an energy of adsorption by up to 0.03 eV (2.3%), a wider cell (where the site was the same) by 0.04 eV (2.8%), and more held layers by 0.11 eV (7.6%), where the percentages are of those energies' mean size.", "method": "Plane-wave PAW DFT. rev-vdW-DF2 made the structures and vibrations, from starts that learned potentials proposed, and r²SCAN+rVV10, optB88-vdW and RPBE are single points on those structures. optB88-vdW is close kin to rev-vdW-DF2, so their agreement shows little, and RPBE has no dispersion, so it binds large fragments too weakly. A star marks what is adsorbed. Each fragment is alone in its cell on a clean face, where a film that grows is crowded and rough. Energies are electronic, with no zero-point energy unless they say so. The slab is Al48Sc16, with its lowest 32 atoms held, in a cell of 1.16 nm² by 25 Å, with a dipole correction. Its k-mesh is 2×2 shifted for structures and 3×3 shifted for energies, which are extrapolated from a Gaussian smearing of 0.2 eV. Each energy had a search for lower electronic states. rev-vdW-DF2's also tested for a magnet, and the other methods have spin only where it found one. Free molecules and solids were relaxed in rev-vdW-DF2 too, in cells and meshes of their own, and each method has one cutoff for them and the slab. Atoms count as bonded within 1.22 times the sum of their covalent radii plus 0.1 Å, and hollows of different stacking aren't told apart. Wavenumbers are with the slab held still, so by the reduced mass the stretch of a bond to one of its atoms is too low, by up to about half where that atom is much the lighter.", "search": "The learned potential PET-MAD relaxed 40 starts, which were made by docking it at random sites. It then tried 16 changes to the lowest. Another learned potential relaxed 96 more starts. DFT relaxed 5 of the proposed structures.", "known_errors": ["Against 9 binding energies of H, O and small molecules on Ru, Rh and Ir, derived from measurements, the mean absolute error was 0.33 eV (29% of the mean size) in rev-vdW-DF2, 0.49 (43%) in r²SCAN+rVV10, 0.33 (29%) in optB88-vdW and 0.29 (25%) in RPBE. In rev-vdW-DF2, all of them were too strong. RPBE's error is mostly that of NH₃ and two alkanes, which it binds too weakly or not at all. In rev-vdW-DF2, 7 differences between them of over 0.2 eV (0.61 on average) were 25% off, and 100% had the right sign. So rev-vdW-DF2 missed our pass mark (0.2 eV and 25%, with differences under 50% off and 85% right in sign). Trends between faces are barely tested. No measured case had a halogen, a precursor or a large ligand, or was on Mo or a compound.", "In all 26 whole reactions that were checked against tabulated enthalpies (of metal halides, carbonyls and RuO₄), all four methods put the way from the gaseous precursor to the film too far uphill, by a mean 1.6 to 1.9 eV a molecule (47% to 57% of the mean size). Their spread doesn't show this error, and how it's shared among the steps is unknown.", "A random 75 early fragments were searched again, about three times as hard and from another seed. In rev-vdW-DF2 that found a state over 0.1 eV lower (3% of a mean formation energy) in 6 of them, by at most 0.8 eV. The larger ones among them had had about 50 to 65 starts on PET-MAD, where later ones have 112."], "formation_energy_eV": {"reaction": "Al(solid) + CH4(g) → AlH(CH3)*", "rev-vdW-DF2": -0.32, "r²SCAN+rVV10": -0.3, "optB88-vdW": -0.45, "RPBE": 0.06, "range": "0.51 eV, 181% of their mean size (0.15 eV without RPBE)", "signs": "differ, but only by RPBE's"}, "in_rev-vdW-DF2": {"bonded": "Al to 2 Al and 1 Sc; H to 1 Sc", "bonds_to_the_slab_Å": {"Al1–Al(s)": [2.7, 2.71], "Al1–Sc(s)": [2.72], "H6–Sc(s)": [2.03]}, "own_bonds_Å": {"Al1–C2": 1.96, "C2–H3": 1.1, "C2–H4": 1.1, "C2–H5": 1.1, "Al1–H6": 1.68}, "bader_charge_e": -0.14, "bader_charges_e": {"Al1": 1.32, "C2": -0.73, "H3": 0.01, "H4": 0.01, "H5": 0.01, "H6": -0.76}, "work_function_eV": {"clean": 4.43, "with_it": 4.38}, "d_band_centre_of_the_bonded_atoms_when_clean_eV": 1.95, "largest_move_of_a_slab_atom_Å": 0.1, "wavenumbers_cm-1": "63 78 82 134 161 220 447 633 634 650 1093 1172 1397 1400 1464 2937 3011 3022", "poses_and_their_eV_above_it_on_the_structures_mesh": [["Al to 2 Al and 1 Sc; H to 1 Sc", 0.0], ["Al to 2 Al and 1 Sc; H to 1 Sc", 0.06], ["Al to 3 Al; H to 1 Al and 1 Sc", 0.47]], "structure_Å": "Al1 0.00 0.00 2.02; C2 0.71 -0.39 3.81; H3 -0.01 -1.00 4.38; H4 1.66 -0.94 3.75; H5 0.88 0.54 4.36; H6 -1.45 0.83 1.88; Sc(s) -1.43 0.82 -0.15; Al(s) 1.50 0.88 -0.05; Al(s) -0.02 -1.75 -0.04"}, "doubts": ["Some of these results are doubtful; see the notes after them."], "notes_on_the_results": {"doubts": ["In DFT 1 of its 5 starts didn't stay whole, and the lowest of those became Al(CH3)* + H*, so this minimum may be a high and short-lived one, whose energy is no guide to how strongly the face binds it."]}, "run_times": ["a search for a fragment's poses with the learned potential PET-MAD (70 atoms): 200 s on 16 vCPUs (AMD EPYC).", "relaxations with a learned potential, and not DFT (70 atoms): 12 s on one shared H100.", "rev-vdW-DF2 relaxation of a slab, 6 runs (64 to 70 atoms): 17 to 186 s each on 16 vCPUs (AMD EPYC, Intel Xeon).", "rev-vdW-DF2 single point on a slab, with a search for lower electronic states, 3 runs (64 to 70 atoms): 14 to 238 s each on 16 vCPUs (AMD EPYC).", "r²SCAN+rVV10 single point on a slab, with a search for lower electronic states, 2 runs (64 to 70 atoms): 59 to 144 s each on 16 vCPUs (AMD EPYC, Intel Xeon).", "optB88-vdW single point on a slab, with a search for lower electronic states, 2 runs (64 to 70 atoms): 23 to 39 s each on 16 vCPUs (AMD EPYC).", "RPBE single point on a slab, with a search for lower electronic states, 2 runs (64 to 70 atoms): 12 to 37 s each on 16 vCPUs (AMD EPYC, Intel Xeon).", "rev-vdW-DF2 force constants of an adsorbate by finite differences in the DFT code (70 atoms): 516 s on 16 vCPUs (AMD EPYC)."]}